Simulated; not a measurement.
{"formula": "HoFeC2", "space_group": "Amm2", "property": "Bader charges", "method": {"name": "r²SCAN, with Bader's analysis of the density", "program": "our DFT code", "known_error": "In our tests on ten compounds of lanthanides with 4f in the core, our DFT code's charge on the lanthanide was 0.03 to 0.08 e higher than VASP's, and no other element's differed by more."}, "notes": ["A Bader charge is not an oxidation state: in a salt it's usually smaller, and in an alloy it also counts how the atoms share the space.", "Our own script averages the atoms' charges, and gives any maximum of the density on a bond between two like atoms of a non-metal or metalloid to those atoms.", "Electrons between the atoms, as in an electride, count as an atom's unless the density has a maximum there.", "The remaining notes are on the crystal's structure and ground state.", "Ho is calculated as trivalent, with its 4f electrons held in the core, so their moment and levels are left out. Its PAW file is pslibrary's, regenerated with an added f projector that was set by agreement with VASP.", "r²SCAN puts the magnetic metals Cr, Fe and Co too low in energy beside many of their compounds, so one that has been made can seem unstable, most of all where that element is among its competing phases.", "r²SCAN can give a metal moments that are too large, or that the real one lacks, and can choose the wrong order."], "caution": "The crystal's structure or ground state is in some doubt; see the notes after the results.", "values": {"mean_charges_e": {"Ho": 1.78, "Fe": 0.41, "C": -1.09}, "mean_basin_volumes_Å3": {"Ho": 14.2, "Fe": 12.1, "C": 11.0}}, "structure": {"cell": {"a": 3.629, "b": 4.509, "c": 5.913}, "sites": [["Ho", "2a", 0, 0, 0], ["Fe", "2b", 0.5, 0, 0.4083], ["C", "4e", 0.5, 0.1574, 0.7144]], "relaxed_in": "r²SCAN", "starting_structure": "a calculated one from the Materials Project"}, "ground_state": {"method": "r²SCAN", "program": "our DFT code", "energy_above_hull_meV_per_atom": 25, "magnetic_order_without_4f_moments": "antiferromagnetic"}, "notes_on_the_results": {"notes": ["The remaining notes are on the crystal's structure and ground state.", "Against the structure on which the magnetic orders were first compared, the lowest one's relaxation strains the crystal by up to 1.6%."]}, "run_times": {"this_property": ["Our DFT code, r²SCAN single point with Bader charges (8 atoms, 2,304 k-points, spin-polarised): 46 s on 16 vCPUs (AMD EPYC)."]}}